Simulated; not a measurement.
{"formula": "Mg(IO3)2", "space_group": "P2_1", "property": "spontaneous polarisation and its reversal", "method": {"name": "r²SCAN, with a search for a non-polar structure from which the Berry phase could be followed, at 0 K", "program": "The DFT code, with our own scripts for that search", "known_error": "In our tests on eight crystals a second program repeated the reference's energy within about 4 meV per atom, but those references all had sound paths to their crystals, and lay less than 200 meV per atom above them."}, "notes": ["The reference was relaxed with its symmetry held, and is given with its own axes, origin and order of sites.", "Of six far references that were found, DFT was given only the two that a learned potential, PET-OMat, chose after relaxing each itself. No value here is the potential's.", "References were sought only in the crystal's primitive cell. An antipolar order that needs a larger cell wasn't tried, and could lie far lower, even below the crystal.", "The values leave out spin–orbit coupling.", "The remaining notes are on the crystal's structure and ground state.", "The gap in r²SCAN is typically 20 to 30% too narrow, by our tests."], "caution": "Some of these results are doubtful; see the notes after them.", "structure": {"cell": {"a": 5.506, "b": 5.161, "c": 9.457, "beta": 90.33}, "sites": [["Mg", "2a", 0.2325, 0, 0.2455], ["I", "2a", 0.2622, 0.5734, 0.5669], ["I", "2a", 0.2697, 0.0924, 0.8994], ["O", "2a", 0.0127, 0.2331, 0.3731], ["O", "2a", 0.089, 0.2875, 0.7786], ["O", "2a", 0.1567, 0.2143, 0.0662], ["O", "2a", 0.3322, 0.7843, 0.4195], ["O", "2a", 0.4494, 0.7764, 0.1073], ["O", "2a", 0.4712, 0.7216, 0.6925]], "relaxed_in": "r²SCAN", "starting_structure": "a calculated one from the Materials Project"}, "values": {"spontaneous_polarisation_μC_per_cm2": null, "switching_barrier_upper_bound_meV_per_atom": null, "polar_well_depth_upper_bound_meV_per_atom": null, "ideal_switching_field_upper_bound_MV_per_cm": null, "reference_energy_above_the_crystal_meV_per_atom": 261, "reference_structure": {"space_group": "P2_12_12", "cell": {"a": 5.178, "b": 5.395, "c": 8.73}, "sites": [["Mg", "2a", 0, 0, 0.2404], ["I", "2a", 0, 0, 0.5863], ["I", "2b", 0, 0.5, 0.0768], ["O", "4c", 0.1901, 0.3302, 0.2264], ["O", "4c", 0.2273, 0.7976, 0.0895], ["O", "4c", 0.2338, 0.9142, 0.4346]]}}, "ground_state": {"method": "r²SCAN", "program": "dft", "energy_above_hull_meV_per_atom": 0, "magnetic_order": "none"}, "notes_on_the_results": {"notes": ["No polarisation or barrier is given. The reference is a non-polar structure halfway to the reversed crystal, but it has no gap, or one under 0.15 eV, in r²SCAN (whose gaps are usually too narrow). Each atom is taken straight to a nearby place of its kind in the reversed copy, so routes on which a group turns far, and most on which layers slide, aren't tried.", "Another reference, in space group P2_12_12, lies 290 meV per atom above the crystal. It gives no polarisation, since the electrons' state and its Berry phase couldn't be followed smoothly to it.", "With no path to it, a reference this high says little of how firmly the crystal is polar, and no depth is given for the polar well.", "The search went on to far references, which take a large shear, or a shift of over 1.2 Å for some atom or 0.56 Å as a root mean square. Their paths' values are printed only for comparison, since a real crystal may well not switch by so long a route.", "A far one, in space group P2_1/m, lies 250 meV per atom above the crystal. Its unrelaxed path's barrier is 482 meV per atom, and it carries 114 μC/cm².", "A far one, in space group P-1, lies 131 meV per atom above the crystal. Its unrelaxed path's barrier is 626 meV per atom, and it carries 114 μC/cm².", "The remaining notes are on the crystal's structure and ground state.", "Only estimates put some other structures of this formula higher, so one may still be lower. They rest on stored DFT results in the DFT code's r²SCAN+rVV10, shifted by a fit to the scale of the DFT code's r²SCAN. Only the shift depends on structures that a learned potential relaxed."]}, "run_times": {"this_property": ["r²SCAN relaxation, 5 runs (18 atoms, 36 k-points): from 24 s (5 steps) to 70 s (15 steps) on 4 vCPUs (AMD EPYC), summing to 3.9 min.", "r²SCAN relaxation, 14 runs (18 atoms): from 6 s (36 k-points, 2 steps) to 30 s (150 k-points, 9 steps) on 16 vCPUs (AMD EPYC), summing to 4.0 min.", "r²SCAN single point, 3 runs (18 atoms): from 10 s (140 k-points) to 19 s (392 k-points) on 16 vCPUs (AMD EPYC), summing to 43 s.", "r²SCAN single point (18 atoms, 144 k-points): 24 s on 4 vCPUs (AMD EPYC).", "r²SCAN single point with band energies, 4 runs (18 atoms): from 8 s (40 k-points, bands at 44 k-points) to 15 s (36 k-points, bands at 79 k-points) on 16 vCPUs (AMD EPYC), summing to 46 s.", "r²SCAN single point with band energies, 3 runs (18 atoms): from 13 s (40 k-points, bands at 15 k-points) to 19 s (36 k-points, bands at 22 k-points) on 4 vCPUs (AMD EPYC), summing to 45 s.", "r²SCAN single point with Berry-phase polarisation, 2 runs (18 atoms): 78 s (75 k-points) and 2.1 min (168 k-points) on 4 vCPUs (AMD EPYC).", "r²SCAN single point with Berry-phase polarisation, 50 runs (18 atoms): from 31 s to 73 s (both of those: 168 k-points) on 16 vCPUs, summing to 39 min.", "The learned potential PET-OMat, screening of polarisation-switching paths (18 atoms, 6 paths): 60 s on 4 vCPUs (AMD EPYC).", "Together these used 13 vCPU-hours."]}}